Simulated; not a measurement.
{"formula": "Ti6NbSb", "space_group": "Amm2", "property": "altermagnetism and spin splitting", "method": {"name": "r²SCAN", "program": "dft", "known_error": "Its classing of a given order agreed with a second analysis for all 137 antiferromagnets in our tests, so it is as sure as the calculated order and structure."}, "notes": ["The values leave out spin–orbit coupling.", "The remaining notes are on the crystal's structure and ground state.", "r²SCAN can give a metal moments that are too large, or that the real one lacks, and can choose the wrong order."], "caution": "The crystal's structure or ground state is in some doubt; see the notes after the results.", "values": {"is_altermagnet": false, "largest_spin_moment_within_a_sphere_μB": 0.79}, "structure": {"cell": {"a": 4.508, "b": 6.71, "c": 9.391}, "sites": [["Ti", "2a", 0, 0, 0], ["Ti", "2b", 0.5, 0, 0.2249], ["Ti", "4d", 0, 0.2275, 0.245], ["Ti", "4e", 0.5, 0.241, 0.483], ["Nb", "2a", 0, 0, 0.4921], ["Sb", "2b", 0.5, 0, 0.7365]], "relaxed_in": "r²SCAN", "starting_structure": "a calculated one from the Alexandria database"}, "ground_state": {"method": "r²SCAN", "program": "dft", "energy_above_hull_meV_per_atom": 43, "magnetic_order": "antiferromagnetic"}, "notes_on_the_results": {"notes": ["In the calculated order, spins are parallel out to 2.73 Å, and opposed in all of the Ti1–Ti3 pairs at 2.76 Å and in none of the Ti1–Ti4 pairs at 2.85 Å. An element's sites are numbered as they come in the structure. The real crystal's pattern can be another.", "It isn't an altermagnet, since a translation takes one spin's atoms to the other's, which makes the two spins' bands the same at every k-point. None of the orders that were searched is one.", "The remaining notes are on the crystal's structure and ground state.", "In its magnetic order, a distortion strains the crystal by up to 0.2% and shifts atoms by up to 0.02 Å, which is averaged out in the structure that is given."]}}